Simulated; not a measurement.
{"formula": "BaVF4", "space_group": "Cmcm", "property": "phonon spectrum", "method": {"name": "harmonic phonons by finite displacements in r²SCAN+U", "program": "Our DFT code for the forces and phonopy 4.13 for the interpolation, with our own scripts for the force constants and sums", "known_error": "In our tests of r²SCAN, 11 of 136 crystals with a measured structure had an imaginary mode, and in 7 crystals whose lowest mode was at 20i to 73i cm⁻¹, VASP's lay within 9 cm⁻¹ of it."}, "notes": ["The force constants are from frozen waves at 12 distinct wavevectors, on a superlattice that is at least 11 Å across.", "Its magnetic state has less symmetry than its space group, as has any distortion that comes with it, which can split modes, and where it makes two kinds of one named point, the softer is listed.", "The LO–TO splitting is from Born charges and ε∞ found by perturbation theory in our DFT code with PBEsol+U, on the crystal as relaxed in PBEsol+U, with a U of 2.4 eV on V, so the longitudinal modes and the highest frequency are less sure than the rest.", "The optical frequencies at Γ are without the shift of the longitudinal modes.", "The zone's boundary is listed only where a wave doubles the cell.", "The dispersion's lines are in the reciprocal axes of the conventional cell, and run from Γ up to the wave that doubles the primitive cell. A point with * is interpolated, which is least sure for the lowest branches, and can make a real mode imaginary. At ζ = 0 the longitudinal modes have their shift for that direction. The moments make some equivalent directions unlike. Each line is only one of those, and its indices don't say which.", "A negative frequency is an imaginary one.", "Wavevectors q are in the reciprocal axes of the conventional cell. After ≡ comes the shortest equivalent one.", "The remaining notes are on the crystal's structure and ground state.", "In our tests on five chlorides and bromides, the gap in r²SCAN with a U was up to 1.5 eV too narrow. We have tested no fluoride, whose gap may be several eV too narrow.", "r²SCAN+U can choose the wrong magnetic order, or give one to a crystal that really has none."], "caution": "Some of these results are doubtful; see the notes after them.", "values": {"has_imaginary_modes": true, "most_imaginary_frequency_cm-1": -93, "most_imaginary_at": "Γ", "highest_frequency_cm-1": 600, "optical_frequencies_at_gamma_cm-1": [-93, 44, 57, 75, 79, 80, 112, 112, 139, 139, 142, 155, 170, 185, 201, 212, 218, 222, 227, 237, 271, 275, 277, 285, 285, 386, 409, 410, 429, 432, 463, 531, 570], "highest_longitudinal_frequency_at_gamma_cm-1": 600, "frequencies_at_zone_boundary_cm-1": {"q = (1/2, 1/2, 0)": [-82, -55, -28, 44, 56, 63, 71, 83, 116, 119, 126, 140, 143, 176, 176, 181, 187, 193, 210, 221, 226, 255, 263, 266, 267, 273, 319, 334, 394, 401, 419, 424, 446, 476, 531, 570], "q = (1, 0, 0) ≡ (0, 1, 0)": [-79, 26, 35, 37, 48, 63, 76, 87, 93, 112, 117, 136, 139, 144, 157, 176, 179, 192, 211, 216, 222, 243, 248, 258, 258, 285, 286, 315, 400, 409, 410, 419, 452, 469, 532, 598], "q = (1/2, 1/2, 1/2)": [-51, -51, 45, 45, 57, 57, 73, 73, 118, 118, 132, 132, 153, 153, 178, 178, 197, 197, 208, 208, 241, 241, 268, 268, 294, 294, 304, 304, 396, 396, 430, 430, 449, 449, 556, 556], "q = (1, 0, 1/2) ≡ (0, 1, 1/2)": [40, 40, 66, 66, 74, 74, 82, 82, 91, 91, 113, 113, 150, 150, 157, 157, 198, 198, 222, 222, 223, 223, 244, 244, 282, 282, 286, 286, 410, 410, 420, 420, 462, 462, 557, 557], "q = (0, 0, 1/2)": [51, 51, 66, 66, 67, 67, 71, 71, 98, 98, 105, 105, 151, 151, 155, 155, 195, 195, 218, 218, 225, 225, 255, 255, 281, 281, 287, 287, 410, 410, 430, 430, 444, 444, 568, 568]}, "dispersion_cm-1": {"(ζ, 0, 0)": {"ζ = 0": [-93, 0, 0, 0, 57, 65, 75, 79, 80, 111, 112, 139, 139, 142, 155, 173, 185, 201, 212, 218, 223, 237, 271, 275, 277, 281, 285, 285, 386, 409, 429, 432, 463, 487, 531, 570], "ζ = 1/2*": [-81, -57, -28, 47, 51, 64, 71, 85, 116, 119, 126, 140, 141, 175, 177, 182, 186, 193, 210, 222, 226, 256, 263, 264, 268, 273, 317, 335, 394, 401, 420, 424, 445, 476, 531, 569], "ζ = 1": [-79, 26, 35, 37, 48, 63, 76, 87, 93, 112, 117, 136, 139, 144, 157, 176, 179, 192, 211, 216, 222, 243, 248, 258, 258, 285, 286, 315, 400, 409, 410, 419, 452, 469, 532, 598]}, "(0, ζ, 0)": {"ζ = 0": [-93, 0, 0, 0, 44, 75, 79, 80, 111, 112, 119, 139, 139, 143, 155, 170, 185, 201, 212, 221, 223, 227, 237, 271, 275, 285, 285, 303, 386, 409, 410, 432, 457, 463, 531, 600], "ζ = 1/2*": [-87, 16, 20, 35, 41, 68, 76, 84, 109, 112, 115, 138, 139, 143, 156, 173, 182, 195, 212, 218, 224, 232, 241, 266, 268, 285, 286, 310, 392, 409, 410, 426, 454, 467, 531, 599], "ζ = 1": [-79, 26, 35, 37, 48, 63, 76, 87, 93, 112, 117, 136, 139, 144, 157, 176, 179, 192, 211, 216, 222, 243, 248, 258, 258, 285, 286, 315, 400, 409, 410, 419, 452, 469, 532, 598]}, "(0, 0, ζ)": {"ζ = 0": [-90, 0, 0, 0, 44, 57, 75, 79, 80, 111, 139, 139, 142, 146, 155, 170, 201, 202, 212, 218, 227, 237, 246, 271, 275, 277, 285, 285, 409, 409, 410, 429, 432, 463, 570, 579], "ζ = 1/4*": [-65, 29, 37, 53, 57, 58, 75, 79, 91, 98, 127, 133, 145, 146, 154, 165, 196, 208, 209, 214, 224, 234, 250, 267, 276, 280, 286, 286, 409, 410, 419, 422, 447, 452, 567, 575], "ζ = 1/2": [51, 51, 66, 66, 67, 67, 71, 71, 98, 98, 105, 105, 151, 151, 155, 155, 195, 195, 218, 218, 225, 225, 255, 255, 281, 281, 287, 287, 410, 410, 430, 430, 444, 444, 568, 568]}}, "density_of_states": {"bin_width_cm-1": 40, "percent_of_modes": [3, 13, 10, 8, 12, 11, 11, 6, 1, 2, 9, 5, 0, 3, 3], "percent_imaginary": 3.9}, "mean_frequency_cm-1": null, "zero_point_energy_meV_per_atom": null, "vibrational_entropy_J_per_K_mol_atoms": null, "isochoric_heat_capacity_J_per_K_mol_atoms": null}, "structure": {"cell": {"a": 4.235, "b": 14.64, "c": 5.887}, "sites": [["Ba", "4c", 0, 0.3518, 0.25], ["V", "4c", 0, 0.0956, 0.25], ["F", "4a", 0, 0, 0], ["F", "4c", 0, 0.5924, 0.25], ["F", "8f", 0, 0.1912, 0.5033]], "relaxed_in": "r²SCAN+U (U = 1 eV on V)", "starting_structure": "a calculated one from the Alexandria database"}, "ground_state": {"method": "r²SCAN+U", "program": "our DFT code", "energy_above_hull_meV_per_atom": 21, "magnetic_order": "antiferromagnetic"}, "notes_on_the_results": {"notes": ["There are imaginary modes at 8 of the 12 wavevectors that were calculated. The lowest calculated mode is 93i cm⁻¹ at Γ. It has 89% of its kinetic energy on F. F moves furthest. So the crystal would distort at 0 K, unless zero-point motion prevents it. Heat can make such a structure stable, which harmonic phonons can't show.", "The sums over the modes don't count as values, since they need every mode to be real. With every imaginary mode, which is 3.9% of all, taken as a real one of the same size, the sums over the zone give a mean frequency of 229 cm⁻¹, a zero-point energy of 42.5 meV per atom, and at 298 K an entropy of 30.5 and a heat capacity of 21.9 J/(K·mol of atoms). The lowest gap in the spectrum runs from 336 to 386 cm⁻¹.", "The forces are those of its calculated antiferromagnetic order at 0 K.", "The remaining notes are on the crystal's structure and ground state.", "The crystal lies 21 meV per atom above another structure of this formula, one built by analogy in space group Cmc2_1."]}, "run_times": {"this_property": ["Our DFT code, r²SCAN+U single point, 137 runs (spin-polarised): from 10 s (24 atoms, 64 k-points) to 3.5 min (48 atoms, 32 k-points) on 16 vCPUs, summing to 2.3 h.", "Our DFT code, PBEsol+U single point (24 atoms, 24 k-points, spin-polarised): 24 s on 4 vCPUs (Intel Xeon).", "Our DFT code, PBEsol+U single point (24 atoms, 120 k-points, spin-polarised): 20 s on 16 vCPUs (Intel Xeon).", "Our DFT code, PBEsol+U relaxation (24 atoms, 24 k-points, spin-polarised, 7 steps): 26 s on 16 vCPUs (Intel Xeon).", "Our DFT code, PBEsol+U single point with band energies, 2 runs (24 atoms, 120 k-points, spin-polarised): 35 s (bands at 20 k-points) and 36 s (bands at 84 k-points) on 16 vCPUs (Intel Xeon).", "Our DFT code, PBEsol+U DFPT permittivity and Born charges with their ground state (24 atoms, 48 k-points, further k-points of its own for the field's response, spin-polarised): 65 s on 16 vCPUs (Intel Xeon).", "phonopy, phonon spectrum and thermal properties from given force constants (12 atoms): 8 s on 4 vCPUs (Intel Xeon).", "phonopy, phonon density of states from given force constants (12 atoms): 3 s on 4 vCPUs (Intel Xeon).", "phonopy, phonon dispersion from given force constants (12 atoms): 1 s on 4 vCPUs (Intel Xeon).", "Together these used 37 vCPU-hours."]}}